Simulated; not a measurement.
{"formula": "Fe7Co", "space_group": "Pmmm", "property": "optical response and colour of a metal", "method": {"name": "r²SCAN", "program": "dft", "known_error": "In our tests on 21 metals, its reflectance near 633 nm missed the measured one by 4 percentage points in the median, but by 19 to 28 in copper, TiN and AuAl₂, and in an earlier test by 38 in VN."}, "notes": ["The spectrum is that of independent particles, without local fields or spin–orbit coupling. The free electrons' damping isn't calculated, but taken as 0.1 eV. The transitions between bands are smeared by 0.1 eV, and their lifetimes, which would smooth peaks and dips, are left out.", "A reflectance is a flat surface's at normal incidence, and the colour is that of its mirror reflection in daylight. They and ε are means over polarisations. The film is free-standing and has that mean ε, and the sunlight is AM1.5G. The sphere is far smaller than the wavelength, and a value for a range is a mean over photon energy. The dip is the lowest clear local minimum from 390 to 750 nm, and its place is only rough.", "These are the figures of the magnetic order that is given, and can change much with that order. The plasma energy and colour can be far off if the moments are false.", "The lowest plasmon is taken as the first energy at which ε₁ rises through zero with an ε₂ under 2, or under 5 if that zero is sharp. The strongest peak of energy loss can lie far higher.", "The remaining notes are on the crystal's structure and ground state.", "r²SCAN puts the magnetic metals Cr, Fe and Co too low in energy beside many of their compounds, so one that has been made can seem unstable, most of all where that element is among its competing phases.", "r²SCAN can give a metal moments that are too large, or that the real one lacks, and can choose the wrong order."], "values": {"unscreened_plasma_energy_of_free_electrons_eV": 6.26, "least_unscreened_plasma_energy_over_polarisations_eV": 5.95, "polarisation_of_plasmon_and_onset": "none, as they are those of the mean ε", "lowest_plasmon_eV": 7.05, "interband_onset_eV": null, "reflectance_percent": {"450 nm": 51, "550 nm": 52, "633 nm": 54, "650 nm": 55}, "permittivity_at_633_nm": {"ε1": -1.4, "ε2": 19}, "dip_in_reflectance": {"wavelength_nm": 390, "reflectance_percent": 49}, "interband_ε2": {"0.5 eV": 27, "0.75 eV": 18, "1 eV": 19, "1.25 eV": 21, "1.5 eV": 21, "2 eV": 18, "3 eV": 16, "5 eV": 5.8}, "plasmonic_quality_−ε1/ε2_at_633_nm": 0.07, "colour_CIELAB": {"L*": 77, "a*": 1, "b*": 2, "C*": 2}, "sunlight_absorbed_by_an_opaque_piece_percent": 39, "daylight_through_a_10_nm_film_percent": 25, "width_of_hyperbolic_range_eV": 0.0, "absorption_of_a_small_sphere_in_water_um2_per_um3": {"400 to 700 nm": 15, "700 to 1350 nm": 6.1}, "mean_interband_ε2_from_800_to_2500_nm": 20}, "structure": {"cell": {"a": 2.843, "b": 4.039, "c": 8.081}, "sites": [["Fe", "1a", 0, 0, 0], ["Fe", "1c", 0, 0, 0.5], ["Fe", "1f", 0.5, 0.5, 0], ["Fe", "2r", 0, 0.5, 0.2542], ["Fe", "2s", 0.5, 0, 0.2482], ["Co", "1h", 0.5, 0.5, 0.5]], "relaxed_in": "r²SCAN", "starting_structure": "a calculated one from the Alexandria database"}, "ground_state": {"method": "r²SCAN", "program": "dft", "energy_above_hull_meV_per_atom": 3, "magnetic_order": "ferromagnetic"}, "notes_on_the_results": {"notes": ["The free electrons' plasma energy is 6.26 eV (6.5 along a, 6.3 along b and 6.0 along c). The mean ε₁ first rises through zero at 2.33 eV, but with an ε₂ of 17 that is too damped to count as a plasmon. The lowest zero that is sharp, or has little loss, is the plasmon at 7.05 eV. By axis, the lowest plasmons are: 7.06 eV (a zero at 2.36 eV is too damped) along a, 7.05 eV (a zero at 2.28 eV is too damped) along b and 7.03 eV (a zero at 2.34 eV is too damped) along c.", "Up to 8 eV, the mean ε₂ of the transitions between bands has a local peak of 6.0 at 7.7 eV. It is already over 1 at 0.3 eV, the lowest energy that is looked at, so no onset is given. A clear window, in which it stays under 1 just above the plasmon, is looked for only where the plasmon lies under 5 eV.", "The absorption of a small sphere of it in water has no strong, clear peak between 0.5 and 5 eV, but rises to 82 μm² per μm³ by 5 eV. The sphere's plasmon needs ε₁ near −3.5 and a small ε₂.", "From 2.74 eV to 3.04 eV, ε₁ is negative for one polarisation and positive for another, and that is the widest of several such stretches. But to count as hyperbolic it has to be larger in size than ε₂ in both, and no such range is 0.05 eV wide. Within that stretch it comes nearest at 2.92 eV, where ε is −0.43 + 16i along a, −0.26 + 16i along b and 0.84 + 16i along c."]}, "run_times": {"this_property": ["r²SCAN single point with independent-particle optics (8 atoms, 936 k-points, 71 empty bands, spin-polarised): 47 min on 16 vCPUs (AMD EPYC)."]}}